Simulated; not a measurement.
{"film": "amorphous In–Zn oxide (In:Zn = 1:3)", "defect": "an oxygen vacancy", "method": "Plane-wave PAW DFT in VASP 6.6.1, with the potentials In_d, Ga_d_GW, Zn, O and H, at 450 eV, in a periodic amorphous cell of about 72 metal atoms, made self-consistent at the one k-point (¼, ¼, ¼). Each run begins with a rough one in PBEsol, which in a charged cell gives a BRMIX warning, as it starts from neutral atoms. Every run is a single point at a structure that r²SCAN relaxed in our DFT code, in a cell that a learned potential had quenched. A defect's structure is a minimum from a search about one site. It needn't be the lowest there, nor its charge the stable one. The cell has one defect for about 100 O, and a uniform background cancels any charge. Its O are matched to the perfect film's by the least movement, which also names any vacant site, and a distance from the defect is from the nearest of that site and its H. The O K edge is the absorption of X-rays by one O's 1s electron, in the dipole approximation, as the mean of three polarisations. The cell is made self-consistent, without spin, with a whole 1s electron or half of one taken from that O and from the cell, in the meta-GGA r²SCAN or LAK. With that density held, the empty levels are found at four special k-points. A line's energy is its level, plus the cost in total energy of the whole hole in the same functional, plus one constant for each method, which puts crystalline ZnO's highest peak at 537.6 eV, the median of seven published spectra, which span 1.1 eV. Lines are Gaussians, 1 eV wide at half height, and there are no vibrations or excitations of a second electron. Everything is for 528 to 548 eV. The edge is where the cross-section first reaches 0.25 Mb, the mean energy is weighted by it, and a peak is a maximum that stands out by 3% of the highest. An initial-state shift is the depth of r²SCAN's 1s level with no hole, less the mean in the perfect cell. For that, the levels of the half of the atoms that lie furthest from the defect are aligned with the perfect cell's. The O is the hydroxyl's, or at a vacancy the one within 4 Å whose level the vacancy changes most, up or down. It's compared with the O at the same site of the perfect film. A film's spectrum would be the mean over all its O. In, Ga and Zn count as bonded to O within 2.65, 2.35 and 2.5 Å, and to H within 2.45, 2.2 and 2.25, and H to O within 1.3.", "film's_making": "The film is modelled by 7 cubic, periodic and stoichiometric cells of 153 atoms, with no surface and no hydrogen of their own. A learned potential cooled each from a melt, at 30 K/ps from 1,900 to 700 K, at no pressure. Most compositions were cooled more slowly, but those like this one then tend to crystallise. 3 more of this film's cells were dropped for beginning to crystallise. r²SCAN relaxed the cells to zero pressure, though a cube keeps a shear stress of about 1 GPa, and aged them: it put a vacancy (neutral, and +2) or a proton at each O, or a hydride beside each metal atom, relaxed, undid that and relaxed again, and kept any form that was over 0.04 eV lower with no O–O or metal–metal bond. A wider search can still find lower ones. A sputtered or ALD film isn't made so, and its structure may differ.", "known_errors": "At three sites in r²SCAN with a whole hole, a 3×3×3 mesh in place of the four k-points changed the cross-section by 1% on average, and moved the edge and peaks by at most 0.1 eV, though a faint peak can come or go. No larger cell was tried, and no second code has repeated a spectrum.", "lab_check": "Six measured peaks of crystalline β-Ga₂O₃, In₂O₃ and Mg(OH)₂ were compared with our nearest ones. On the scale that we had fixed beforehand, from the highest peaks of ZnO and MgO, r²SCAN's with a whole hole were 1.0 eV off on average, or 30% of the peaks' spacing, which misses our bar of 15%. That matched different peaks of MgO, so after seeing the spectra we set the scale here on ZnO alone. On it the miss is 0.5 eV (15%) with a whole hole in either functional, which is no fresh test. Half a hole does as well on the oxides, but gives no separate first peak in the hydroxide. The heights weren't checked, and we found no measured spectrum of a film like these or of a defect.", "series": "O K edges: oxygen vacancies in amorphous In–Zn oxide (In:Zn = 1:3)", "cell": {"name": "cell 7, site 131", "atoms_with_no_defect": "In18 Zn54 O81", "side_Å": 12.42, "film's_density_g/cm³": 6.03}, "charge": "0", "metals_about_the_vacant_site_in_the_perfect_film": "InZn3", "atoms_within_4_Å_of_the_defect_or_described_below,_by_their_numbers_in_this_cell,_xyz_in_Å": "the vacant site: 0.00 0.00 0.00; In 13: -0.87 -1.36 0.47; Zn 53: -0.96 1.49 0.52; Zn 40: 0.67 -0.30 -1.97; O 81: 1.82 0.82 -0.86; Zn 65: 2.29 0.32 0.90; O 86: 0.19 -1.70 2.27; O 115: 0.52 2.86 0.59; O 103: -2.10 2.05 -0.99; O 150: -1.71 1.35 2.33; O 73: -2.82 -1.36 -0.79; O 131: -0.17 -2.02 -2.52; O 137: 0.08 1.41 -2.94; In 6: 1.05 2.73 -1.46; O 112: -0.41 -3.43 -0.01; O 111: 3.02 -1.41 1.08; Zn 42: -3.38 0.48 -1.39; O 122: -2.45 -2.00 1.97; O 106: 2.69 1.72 2.08; Zn 58: -2.13 -1.94 -2.53; Zn 60: -2.15 -0.42 3.15; Zn 35: 1.11 2.50 2.74; O 125: 2.31 -0.75 -3.01; Zn 71: 3.53 0.43 -1.75", "about_this_form": ["In r²SCAN this form's highest filled level lies over the conduction edge or within 0.3 eV of it, so in a larger cell the band may take its electrons."], "O": "atom 81", "is": "the most changed O within 4 Å", "neighbours_(and_how_many_O_each_metal_has)": "Zn at 1.89 Å (3 O), Zn at 1.95 Å (4 O), Zn at 1.97 Å (5 O), In at 2.14 Å (5 O)", "from_the_defect_Å": 2.17, "in_the_perfect_film": "Zn at 1.89 Å (4 O), Zn at 1.95 Å (4 O), In at 2.09 Å (5 O), Zn at 2.10 Å (5 O)", "moved_from_there_Å": 0.45, "initial-state_shift_in_r²SCAN_eV": 0.12, "of_which_the_change_from_the_perfect_film_eV": 0.71, "absorption_in_the_perfect_film": {"cross-section_in_Mb_at_every_0.5_eV_from_528_eV": {"r²SCAN, whole hole": "0.00 0.00 0.00 0.00 0.02 0.06 0.14 0.24 0.36 0.49 0.54 0.58 0.62 0.65 0.68 0.69 0.68 0.75 0.86 0.87 0.76 0.70 0.66 0.64 0.62 0.63 0.66 0.67 0.67 0.63 0.57 0.51 0.41 0.33 0.31 0.29 0.31 0.35 0.37 0.34 0.31", "r²SCAN, half a hole": "0.00 0.00 0.00 0.02 0.05 0.12 0.20 0.30 0.41 0.48 0.51 0.55 0.62 0.70 0.71 0.69 0.69 0.79 0.94 0.94 0.89 0.84 0.79 0.74 0.72 0.76 0.81 0.85 0.83 0.80 0.75 0.63 0.49 0.42 0.37 0.36 0.41 0.44 0.41 0.37 0.36", "LAK, whole hole": "0.00 0.00 0.00 0.01 0.02 0.07 0.16 0.25 0.37 0.47 0.50 0.55 0.60 0.63 0.66 0.66 0.66 0.73 0.83 0.82 0.71 0.66 0.63 0.62 0.60 0.61 0.63 0.64 0.65 0.61 0.55 0.49 0.40 0.33 0.30 0.29 0.31 0.35 0.36 0.33 0.30"}, "peaks_in_eV_(and_Mb)": {"r²SCAN, whole hole": "537.3 (0.88), 541.7 (0.67), 546.8 (0.37)", "r²SCAN, half a hole": "534.9 (0.71), 537.2 (0.96), 541.5 (0.85), 546.5 (0.44)", "LAK, whole hole": "537.2 (0.85), 541.9 (0.65), 546.8 (0.36)"}, "edge_eV": {"r²SCAN, whole hole": 531.57, "r²SCAN, half a hole": 531.28, "LAK, whole hole": 531.49}, "mean_energy_eV": {"r²SCAN, whole hole": 538.93, "r²SCAN, half a hole": 539.14, "LAK, whole hole": 538.9}}, "absorption_with_the_defect": {"cross-section_in_Mb_at_every_0.5_eV_from_528_eV": {"r²SCAN, whole hole": "0.00 0.00 0.00 0.00 0.01 0.05 0.12 0.20 0.31 0.52 0.70 0.72 0.75 0.77 0.77 0.79 0.68 0.60 0.63 0.61 0.58 0.59 0.59 0.56 0.55 0.56 0.60 0.63 0.66 0.68 0.68 0.62 0.54 0.49 0.43 0.38 0.35 0.34 0.37 0.37 0.36", "r²SCAN, half a hole": "0.00 0.00 0.00 0.01 0.06 0.12 0.18 0.27 0.41 0.60 0.70 0.68 0.72 0.84 0.93 0.84 0.73 0.76 0.74 0.71 0.69 0.68 0.65 0.62 0.62 0.64 0.67 0.71 0.78 0.83 0.83 0.74 0.66 0.59 0.51 0.46 0.44 0.45 0.43 0.42 0.42", "LAK, whole hole": "0.00 0.00 0.00 0.00 0.01 0.06 0.14 0.22 0.35 0.56 0.67 0.67 0.72 0.74 0.75 0.75 0.63 0.57 0.60 0.57 0.55 0.55 0.55 0.53 0.52 0.54 0.57 0.60 0.63 0.67 0.67 0.60 0.51 0.47 0.41 0.37 0.34 0.34 0.36 0.36 0.36"}, "peaks_in_eV_(and_Mb)": {"r²SCAN, whole hole": "535.4 (0.79), 537.0 (0.64), 542.7 (0.69)", "r²SCAN, half a hole": "535.0 (0.93), 536.6 (0.76), 542.8 (0.84)", "LAK, whole hole": "535.3 (0.76), 537.0 (0.60), 542.7 (0.67)"}, "edge_eV": {"r²SCAN, whole hole": 531.75, "r²SCAN, half a hole": 531.4, "LAK, whole hole": 531.65}, "mean_energy_eV": {"r²SCAN, whole hole": 539.06, "r²SCAN, half a hole": 539.16, "LAK, whole hole": 539.03}}, "change_from_the_perfect_film_eV": {"edge": {"r²SCAN, whole hole": 0.19, "r²SCAN, half a hole": 0.13, "LAK, whole hole": 0.15}, "mean energy": {"r²SCAN, whole hole": 0.13, "r²SCAN, half a hole": 0.02, "LAK, whole hole": 0.12}}, "run_times": ["r²SCAN ground state, with core levels and field gradients, in VASP, 2 runs (152 to 153 atoms): 355 to 891 s each on 16 vCPUs (Intel Xeon).", "r²SCAN single point with a core hole, and its absorption at that density, in VASP, 2 runs (152 to 153 atoms): 1,071 to 1,381 s each on 16 vCPUs (AMD EPYC, Intel Xeon).", "r²SCAN single point with half a core hole, and its absorption at that density, in VASP, 2 runs (152 to 153 atoms): 1,328 to 1,422 s each on 16 vCPUs (Intel Xeon).", "LAK single point with a core hole, and its absorption at that density, in VASP, 2 runs (152 to 153 atoms): 1,053 to 1,364 s each on 16 vCPUs (Intel Xeon).", "LAK ground state, with core levels and field gradients, in VASP, 2 runs (152 to 153 atoms): 480 to 604 s each on 16 vCPUs (Intel Xeon)."]}